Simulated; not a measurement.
{"material": "amorphous SiO₂/largely crystalline HfO₂ with an oxide layer of 75% Rb and 25% Nb", "family": "dipole layers between amorphous silica and largely crystalline hafnia", "design": {"dopant": "Nb", "codopant": "Rb", "share": 75}, "added_cations_1e14_per_cm2": {"Nb": 1.81, "Rb": 5.44}, "method": "Learned potentials made this structure. NEP89 quenched the two films, and PET-MAD relaxed them, and then, with every mass set to 25 u, melted the middle of the stack at 5000 K, held it at 3200 K for 4.5 ps, cooled it to 1400 K in 9 ps and then to 100 K, and relaxed it. r²SCAN at 500 eV (PAW, Γ point, dipole correction) then relaxed it for up to 12 steps, towards 0.12 eV/Å. Atoms tagged 0 stayed where the potentials put them, and those tagged 2 moved as one body. The undoped stacks' and crystalline oxides' values were calculated beforehand in the DFT code, with the same PAW files. A threshold shift is the vacuum step of a blank, which is the same stack with a layer of HfO₂, less this stack's.", "check_against_measurements": "This method missed its check: for six elements, differences between mean shifts were 0.32 V off, where 0.25 was allowed and predicting no change gives 0.44. That supports a large change's direction, and not its size. The other quantities are unchecked. No measured shift was compared for Nb. No measured shift was compared for Rb.", "limits": "There is no silicon channel, gate metal or fixed charge, and the layer was put at the interface by hand. The potentials have no explicit long-range electrostatics. PET-MAD's energies favour large dipoles more than r²SCAN's do, so it probably exaggerates differences between layers. The slab's free faces can set its gap. The melt's height is fixed by an assumed volume for each oxide, which the added thickness mostly repeats.", "note": "This is one small glass. Its step scatters from glass to glass by 0.6 to 1.2 V, depending on the layer, so only the mean of many is a prediction. A state's shares are as the DFT code divides it among the atoms, and another division would give other shares.", "zero_of_the_shifts": "The blank only adds HfO₂ to HfO₂, which should shift nothing, yet its vacuum step lies 0.26 ± 0.05 V from that of the stack with no layer, for an unknown cause. So the zero of these shifts is unsure by about that much, and those from the blank were mostly more negative than the measured ones.", "threshold_shift_of_all_cells_V": {"mean": -1.664, "standard_error": 0.115, "cells": 126, "mean_from_the_stack_with_no_layer": -1.396}, "r2SCAN": {"vacuum_step_hafnia_less_silica_eV": 0.144, "slab_gap_eV": 3.474, "highest_filled_state_shares": {"O": 0.94, "Si": 0.0, "Hf": 0.05, "Rb": 0.01, "Nb": 0.0}, "lowest_empty_state_shares": {"O": 0.32, "Si": 0.01, "Hf": 0.04, "Rb": 0.0, "Nb": 0.62}, "threshold_shift_V": -1.483, "largest_force_left_eV_per_angstrom": 0.317, "dopants": {"Nb": {"effective_coordination_number": 4.73, "oxygen_bond_angstrom": 1.936, "share_of_its_oxygens_on_Si": 0.4, "share_of_its_oxygens_on_Hf": 0.5}, "Rb": {"effective_coordination_number": 6.23, "oxygen_bond_angstrom": 2.916, "share_of_its_oxygens_on_Si": 0.67, "share_of_its_oxygens_on_Hf": 0.45}}, "Si_O_Si_bridges": 44, "oxygens_on_one_Si": 9, "O_O_bonds": 0}, "structure_from_the_learned_potentials": {"cell_angstrom": [10.5, 10.5, 30.0], "elements": "O Si O O O O Si O O O Si O O O Si O O Si O Si O Si O O O Si O Si Si O Si Si O O O O Si O O O O O Si O O O O O Si Si Si Si O O O O O O O O Si O O Si Si Si O O Si O Si O Hf O O O Hf Hf Hf O O O Hf Hf O O O Hf Hf O O Hf O O O O Hf O O Hf Hf Hf O O O O O O Hf O Hf O O O O O Hf O Hf Hf O Hf O Hf O O O O O O Hf O Hf O O O O O Hf Hf O O O O O O O Rb Nb O Rb Rb Rb Rb O O O Nb O Rb", "tags": "1010111101100101101110101000101111011100001000010010101001000001011011002222222111221221121211111221122211222111212121212121212122112212121112111111111111111111", "positions_angstrom": [[6.362, 9.911, 15.334], [9.276, 6.598, 9.081], [1.348, 9.941, 10.424], [2.996, 5.014, 5.364], [5.821, 0.164, 11.022], [4.403, 8.872, 12.391], [8.659, 4.952, 11.662], [10.367, 0.446, 12.567], [1.563, 6.036, 7.095], [8.729, 6.189, 10.554], [10.446, 0.079, 10.964], [9.256, 2.443, 7.649], [2.486, 1.594, 9.089], [4.174, 4.227, 12.0], [8.118, 1.306, 7.538], [7.902, 1.368, 11.775], [7.058, 4.651, 11.987], [5.619, 5.34, 8.635], [2.664, 3.326, 13.836], [2.706, 0.316, 10.084], [5.937, 2.738, 10.647], [3.418, 9.474, 7.618], [4.49, 4.272, 15.726], [8.483, 7.932, 8.563], [0.686, 8.85, 18.321], [4.455, 5.193, 6.067], [5.246, 6.572, 5.705], [1.819, 4.564, 6.432], [5.044, 0.459, 15.234], [4.248, 5.209, 7.725], [2.989, 4.173, 15.217], [0.342, 3.003, 10.42], [9.352, 5.337, 13.039], [9.518, 3.752, 11.001], [0.328, 7.123, 9.028], [8.79, 9.092, 15.995], [8.698, 0.168, 12.633], [1.682, 3.148, 11.334], [0.644, 3.569, 8.936], [4.739, 2.2, 7.781], [10.146, 8.079, 6.654], [4.772, 8.794, 7.043], [7.923, 9.848, 14.84], [6.522, 4.073, 8.116], [7.016, 1.912, 6.504], [3.622, 9.763, 9.221], [6.17, 6.789, 8.163], [3.374, 0.719, 11.479], [5.922, 2.996, 7.025], [5.887, 7.631, 6.79], [6.823, 1.358, 10.551], [8.675, 8.676, 7.137], [2.227, 5.598, 15.136], [8.685, 10.321, 7.186], [10.401, 1.486, 10.172], [0.257, 4.085, 6.329], [2.465, 3.141, 6.953], [8.006, 9.257, 13.284], [2.119, 8.528, 7.472], [7.323, 1.287, 8.952], [10.026, 3.853, 7.782], [3.101, 0.407, 6.885], [5.366, 3.873, 5.765], [5.645, 4.167, 11.297], [0.922, 7.451, 7.534], [4.638, 10.415, 12.201], [4.898, 0.726, 13.611], [9.201, 5.213, 8.182], [2.569, 4.034, 12.379], [5.396, 5.374, 10.2], [3.167, 1.871, 7.633], [7.318, 8.254, 6.3], [9.819, 2.546, 23.106], [8.464, 9.55, 24.567], [3.213, 6.046, 24.576], [8.464, 6.045, 24.568], [9.832, 6.045, 23.099], [7.162, 4.293, 24.205], [9.832, 9.547, 23.098], [8.971, 7.728, 18.998], [2.074, 7.005, 20.263], [1.771, 10.492, 19.756], [1.917, 7.796, 24.206], [7.169, 7.796, 24.198], [2.949, 4.311, 18.526], [8.405, 0.81, 22.616], [6.014, 2.548, 24.634], [4.235, 2.926, 17.38], [7.664, 7.555, 20.448], [3.156, 4.288, 22.625], [10.42, 4.369, 15.541], [1.909, 0.798, 24.213], [6.984, 2.384, 20.452], [4.258, 9.658, 20.97], [9.694, 6.278, 21.033], [3.827, 1.172, 18.459], [2.432, 10.038, 17.617], [0.762, 2.546, 24.636], [5.684, 4.294, 22.821], [0.971, 4.497, 17.616], [2.579, 4.478, 20.487], [4.58, 6.046, 23.104], [0.436, 4.294, 22.823], [6.024, 6.051, 24.626], [9.067, 9.763, 10.987], [9.692, 2.456, 20.959], [3.168, 7.798, 22.622], [5.683, 0.8, 22.822], [4.567, 2.547, 23.113], [8.515, 0.791, 14.303], [3.334, 0.989, 20.452], [4.38, 5.636, 20.875], [6.025, 9.545, 24.628], [1.348, 9.028, 16.016], [5.694, 7.798, 22.81], [1.132, 1.117, 17.486], [7.162, 0.799, 24.205], [5.879, 7.401, 19.673], [4.579, 9.548, 23.106], [0.355, 1.444, 19.229], [3.205, 2.549, 24.594], [3.96, 7.798, 20.165], [8.406, 4.287, 22.617], [0.249, 7.921, 20.115], [0.772, 6.05, 24.63], [1.866, 2.516, 20.367], [3.213, 9.549, 24.578], [2.273, 3.278, 16.39], [0.436, 0.8, 22.822], [3.154, 0.81, 22.627], [5.934, 4.046, 20.262], [9.058, 0.691, 18.918], [1.911, 4.293, 24.212], [8.456, 2.548, 24.585], [0.361, 6.382, 17.321], [0.446, 7.797, 22.813], [9.94, 3.391, 18.367], [8.419, 7.798, 22.612], [8.081, 0.739, 20.595], [9.368, 4.326, 20.228], [9.916, 9.482, 21.037], [0.772, 9.543, 24.629], [4.348, 2.79, 20.956], [7.561, 5.227, 20.075], [3.589, 8.596, 18.402], [5.675, 3.758, 18.368], [10.417, 7.2, 14.818], [0.974, 1.242, 14.823], [0.392, 5.573, 14.251], [0.764, 4.883, 19.703], [4.048, 7.662, 15.003], [2.779, 7.32, 10.827], [6.226, 9.715, 18.054], [7.762, 3.295, 16.044], [3.753, 10.275, 15.932], [1.697, 5.389, 12.584], [7.188, 9.515, 20.618], [10.413, 8.141, 16.722], [5.395, 1.766, 16.098], [6.749, 8.055, 11.082]]}, "structure_after_r2SCAN": {"cell_angstrom": [10.5, 10.5, 30.0], "elements": "O Si O O O O Si O O O Si O O O Si O O Si O Si O Si O O O Si O Si Si O Si Si O O O O Si O O O O O Si O O O O O Si Si Si Si O O O O O O O O Si O O Si Si Si O O Si O Si O Hf O O O Hf Hf Hf O O O Hf Hf O O O Hf Hf O O Hf O O O O Hf O O Hf Hf Hf O O O O O O Hf O Hf O O O O O Hf O Hf Hf O Hf O Hf O O O O O O Hf O Hf O O O O O Hf Hf O O O O O O O Rb Nb O Rb Rb Rb Rb O O O Nb O Rb", "tags": "1010111101100101101110101000101111011100001000010010101001000001011011002222222111221221121211111221122211222111212121212121212122112212121112111111111111111111", "positions_angstrom": [[6.449, 10.022, 15.264], [9.276, 6.598, 9.081], [1.355, 9.959, 10.397], [2.996, 5.014, 5.364], [5.833, 0.169, 10.95], [4.499, 8.907, 12.43], [8.702, 4.997, 11.7], [10.422, 0.502, 12.548], [1.563, 6.036, 7.095], [8.739, 6.198, 10.55], [10.474, 0.112, 10.958], [9.256, 2.443, 7.649], [2.486, 1.594, 9.089], [4.193, 4.274, 11.948], [8.118, 1.306, 7.538], [7.922, 1.376, 11.756], [7.102, 4.666, 12.009], [5.619, 5.34, 8.635], [2.696, 3.425, 13.78], [2.717, 0.322, 10.082], [5.972, 2.763, 10.645], [3.418, 9.474, 7.618], [4.653, 4.496, 15.501], [8.483, 7.932, 8.563], [1.208, 8.895, 18.272], [4.455, 5.193, 6.067], [5.246, 6.572, 5.705], [1.819, 4.564, 6.432], [5.176, 0.607, 15.099], [4.248, 5.209, 7.725], [3.126, 4.37, 15.07], [0.358, 3.023, 10.435], [9.398, 5.478, 13.043], [9.56, 3.784, 11.053], [0.328, 7.123, 9.028], [8.865, 9.238, 16.015], [8.757, 0.221, 12.635], [1.724, 3.135, 11.304], [0.644, 3.569, 8.936], [4.739, 2.2, 7.781], [10.146, 8.079, 6.654], [4.772, 8.794, 7.043], [8.023, 9.94, 14.829], [6.522, 4.073, 8.116], [7.016, 1.912, 6.504], [3.622, 9.763, 9.221], [6.17, 6.789, 8.163], [3.389, 0.703, 11.473], [5.922, 2.996, 7.025], [5.887, 7.631, 6.79], [6.838, 1.37, 10.546], [8.675, 8.676, 7.137], [2.396, 5.809, 14.899], [8.685, 10.321, 7.186], [10.407, 1.513, 10.157], [0.257, 4.085, 6.329], [2.465, 3.141, 6.953], [8.123, 9.301, 13.295], [2.119, 8.528, 7.472], [7.323, 1.287, 8.952], [10.026, 3.853, 7.782], [3.101, 0.407, 6.885], [5.366, 3.873, 5.765], [5.687, 4.186, 11.313], [0.922, 7.451, 7.534], [4.694, 10.443, 12.169], [5.045, 0.85, 13.481], [9.201, 5.213, 8.182], [2.58, 4.091, 12.315], [5.471, 5.386, 10.199], [3.167, 1.871, 7.633], [7.318, 8.254, 6.3], [10.391, 2.772, 22.878], [9.036, 9.776, 24.339], [3.785, 6.271, 24.349], [9.035, 6.271, 24.34], [10.403, 6.27, 22.872], [7.734, 4.519, 23.978], [10.403, 9.773, 22.87], [9.41, 8.07, 18.687], [2.552, 6.993, 20.16], [2.312, 10.613, 19.683], [2.489, 8.021, 23.978], [7.74, 8.022, 23.97], [3.287, 4.555, 18.417], [8.977, 1.036, 22.388], [6.586, 2.774, 24.406], [4.477, 3.183, 17.22], [8.148, 7.913, 20.233], [3.727, 4.514, 22.397], [10.613, 4.532, 15.447], [2.481, 1.024, 23.986], [7.794, 3.038, 20.099], [4.808, 9.864, 20.744], [10.116, 6.503, 20.767], [4.276, 1.42, 18.286], [2.699, 10.188, 17.476], [1.333, 2.772, 24.408], [6.256, 4.519, 22.594], [1.14, 4.648, 17.558], [2.903, 4.814, 20.33], [5.151, 6.272, 22.876], [1.007, 4.519, 22.595], [6.595, 6.277, 24.398], [9.11, 9.788, 10.976], [10.228, 2.641, 20.78], [3.74, 8.024, 22.394], [6.255, 1.026, 22.594], [5.139, 2.773, 22.885], [8.576, 0.886, 14.261], [3.919, 1.211, 20.268], [4.884, 5.893, 20.636], [6.596, 9.77, 24.4], [1.314, 9.385, 16.01], [6.266, 8.023, 22.582], [1.579, 1.414, 17.542], [7.734, 1.024, 23.977], [6.35, 7.802, 19.444], [5.15, 9.773, 22.878], [0.931, 1.52, 19.363], [3.777, 2.775, 24.366], [4.446, 8.017, 19.962], [8.978, 4.513, 22.39], [0.768, 8.032, 20.022], [1.344, 6.275, 24.402], [2.454, 2.698, 20.295], [3.785, 9.775, 24.35], [2.474, 3.53, 16.307], [1.007, 1.026, 22.595], [3.726, 1.035, 22.399], [6.294, 4.403, 19.98], [9.588, 0.899, 18.844], [2.482, 4.519, 23.985], [9.028, 2.774, 24.357], [0.666, 6.541, 17.268], [1.018, 8.022, 22.585], [9.935, 3.79, 18.148], [8.991, 8.024, 22.384], [8.519, 1.151, 20.398], [9.518, 4.471, 20.036], [10.482, 9.653, 20.826], [1.343, 9.769, 24.401], [5.112, 2.862, 20.762], [7.838, 5.686, 20.009], [3.967, 8.768, 18.216], [6.001, 4.034, 18.099], [10.498, 7.37, 14.889], [0.884, 1.505, 14.904], [0.501, 5.785, 14.209], [1.046, 4.868, 19.614], [4.49, 7.644, 15.279], [2.747, 7.441, 10.974], [6.583, 10.122, 17.956], [7.966, 3.517, 15.946], [3.879, 10.416, 15.766], [1.682, 5.433, 12.44], [7.708, 9.873, 20.445], [10.531, 8.313, 16.809], [5.53, 1.956, 15.89], [6.808, 8.073, 11.167]]}, "run_times": ["melt and quench of 2 cells with the learned potential PET-MAD, 64 runs (160 atoms): 2,134 to 6,205 s each on 4 vCPUs (AMD EPYC, Intel Xeon).", "r²SCAN relaxation, 126 runs (160 atoms): 122 to 906 s each on 16 vCPUs (AMD EPYC, Intel Xeon).", "HSE06 single point, 4 runs (160 atoms): 405 to 897 s each on 16 vCPUs (AMD EPYC, Intel Xeon)."]}